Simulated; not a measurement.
{"formula": "Ag2GeTe3", "space_group": "Cmc2_1", "property": "surface energy and band edges", "of": {"face": "(1 0 0)", "termination": "AgTe, with GeTe at 2.14 Å beneath it as cut"}, "method": {"name": "r²SCAN+rVV10 on a slab, with HSE06 for the band edges that are marked so", "program": "dft", "known_error": "In our tests on ten faces, ionisation energies were on average 0.4 eV off in HSE06 and 0.8 in r²SCAN, and up to 1.1 and 1.7 too low (MgO), and seven faces' affinities 0.3 and 0.4 eV off on average, and up to 0.9 and 1.2; the surface energy is untested."}, "notes": ["The cut breaks 7.2 Ag–Te (2.78 Å) bonds per nm², for the two new faces together.", "The slab is bare and stoichiometric. A learned potential (PET-OMat) chose its cut and starting positions, from which r²SCAN+rVV10 relaxed it, with its middle held. A reconstruction may have been missed.", "The remaining notes are on the crystal's structure and ground state.", "The ground state's two gaps alone don't show whether spin–orbit coupling has inverted the bands.", "r²SCAN+rVV10 puts Cu's and Ag's filled d levels too high, so such a compound's gap is typically 0.6 to 1.1 eV too narrow, and can close.", "With spin–orbit coupling a gap in r²SCAN+rVV10 is usually too narrow, unless the bands are inverted, so it needn't be nearer the real one than the gap without."], "caution": "Some of these results are doubtful; see the notes after them.", "values": {"surface_energy_J_per_m2": 0.28, "ionisation_energy_eV": 4.91, "electron_affinity_eV": 4.6, "ionisation_energy_hse06_eV": 5.16, "electron_affinity_hse06_eV": 4.46, "gap_at_face_eV": 0.31, "tensile_surface_stress_averaged_over_directions_N_per_m": -0.2, "outer_atoms_move_out_from_slab_middle_A": {"Te": 0.06, "Ag": -0.74}}, "structure": {"cell": {"a": 13.237, "b": 7.665, "c": 7.277}, "sites": [["Ag", "8b", 0.1619, 0.1603, 0], ["Ge", "4a", 0, 0.3379, 0.4751], ["Te", "4a", 0, 0.3388, 0.8473], ["Te", "8b", 0.1621, 0.1807, 0.3775]], "relaxed_in": "r²SCAN+rVV10", "starting_structure": "a calculated one from the Alexandria database", "slab": {"atoms": 36, "thickness_A": 19.9, "surface_cell": {"a": 7.28, "b": 7.67, "gamma": 90.0}}}, "ground_state": {"method": "r²SCAN+rVV10", "program": "dft", "energy_above_hull_meV_per_atom": 19, "magnetic_order": "none"}, "notes_on_the_results": {"notes": ["The surface stress isn't converged with thickness: a thinner slab gives -0.7 N/m.", "The values leave out spin–orbit coupling, which takes the crystal's gap from 0.31 to 0.12 eV, and can move both band edges. If it inverts the bands, the real face may have states that cross the gap.", "The remaining notes are on the crystal's structure and ground state.", "Another structure of this formula, one from our own calculations in space group Cc, lies 6 meV per atom below the crystal."]}, "run_times": {"this_property": ["The learned potential PET-OMat, first guess at the structure, which DFT may not use (12 atoms): 8 s on 4 vCPUs (AMD EPYC).", "The learned potential PET-OMat, screening and relaxations of candidate slabs, 3 runs (at most 128 atoms): from 91 s (1 face) to 6.7 min (12 faces) on 16 vCPUs (AMD EPYC), summing to 9.8 min.", "r²SCAN+rVV10 relaxation in a fixed cell, 8 runs (cell with vacuum): from 33 s (24 atoms, 12 k-points, 6 steps) to 8.8 min (48 atoms, 15 k-points, 17 steps) on 16 vCPUs (AMD EPYC), summing to 22 min.", "r²SCAN+rVV10 single point, 15 runs: from 14 s (24 atoms, 9 k-points, cell with vacuum) to 6.9 min (72 atoms, 40 k-points, cell with vacuum) on 16 vCPUs (AMD EPYC), summing to 25 min.", "r²SCAN+rVV10 single point, 4 runs: from 32 s (24 atoms, 9 k-points, cell with vacuum) to 51 s (12 atoms, 96 k-points) on 4 vCPUs (AMD EPYC), summing to 2.5 min.", "r²SCAN+rVV10 single point with band energies, 2 runs (36 atoms, 16 k-points, bands at 16 k-points, cell with vacuum): 58 to 70 s each on 16 vCPUs (AMD EPYC).", "r²SCAN+rVV10 single point with band energies, 2 runs (12 atoms, bands at 1 k-point): 19 s (48 k-points) and 21 s (64 k-points) on 4 vCPUs (AMD EPYC).", "HSE06 single point with band energies (12 atoms, 48 k-points, bands at 4 k-points): 86 s on 16 vCPUs (AMD EPYC).", "HSE06 single point (12 atoms, 48 k-points): 3.3 min on 16 vCPUs (AMD EPYC).", "HSE06 single point, 2 runs (24 atoms, 9 k-points, cell with vacuum): 83 s to 1.7 min each on 16 vCPUs (AMD EPYC).", "Together these used 18 vCPU-hours.", "These runs were for 5 cuts of its faces together."]}}